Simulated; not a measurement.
{"capacitor": "A film of polar (Pca2₁) Hf₀.₅Zr₀.₅O₂ (001), 8 cation planes thick, at the polar bulk's lattice, between W(110) electrodes, with 1/2 O removed for each outermost cation at the top face", "model": "It's a periodic stack at 0 K, which starts as one domain with abrupt, coherent interfaces, though the search may move their outermost anions. One slab of the electrode joins the film's top to the next image's bottom, which shorts the capacitor. The cell's area is 79.2 Å², each plane has 6 of the film's cations, and the electrodes are strained onto it. The alloy is one ordered arrangement, with the same composition in every layer, so its gap can differ from a random alloy's. Unless a change is named, the film starts stoichiometric, with each face ending in half of a plane of O, one for each outermost cation. Polarisation is counted from the cubic fluorite's, with every O kept between its two planes of cations.", "method": "Plane-wave PAW DFT in VASP 6.6.1 at 520 eV, with 2 irreducible k-points, Gaussian smearing of 0.15 eV and no spin. For each face the learned potential PET-MAD proposed structures, from a basin-hopping search of the registry and the outermost atoms' places, at one orientation of the electrode. Where it found several low ones, they were ranked by three DFT steps each, in a film of 6 cation planes whose middle was held as in the bulk. The whole stack's atoms and its third cell vector were then relaxed in r²SCAN+rVV10, with PET-MAD proposing the steps. Every other method is a single point on that structure. A barrier is the distance from the Fermi level to the film's band edge, extrapolated to its outermost cations along the straight line of the electrostatic potential at its middle's atoms, whose slope is the field. In a polar (001) fluorite that line is fitted with a tail from each face, which falls to 31% a plane, so its field is the one that the middle would have without the faces' distortions. r²SCAN+rVV10's edges are those of a crystal that repeats the film's middle, on a Γ-centred mesh and without spin–orbit coupling. Each other method's edges are those, moved by its difference from r²SCAN+rVV10 in the bulk. r²SCAN+rVV10, PBEsol, LDA and RPBE, whose gaps are too small, are each self-consistent in the whole stack, as is TASK, whose gap is wider. The values with HSE06's edges keep r²SCAN+rVV10's potential and Fermi level in the stack. The polarisation is the Berry phase of the crystal that repeats the middle, and the displacement field adds the electrons' response to the film's field, by PBEsol's optical permittivity. A layer's offset is null where it lacks a fifth or more of the bulk's anions. A contact is a pair within 1.2 times the sum of its covalent radii, and isn't a bond where anions lie between two metals.", "known_errors": "These ideal interfaces miss our marks against measured ones, which are rough, oxidised and full of defects. Our 52 barriers with HSE06's edges are a mean of 0.6 eV (28%) off, counting three that we couldn't calculate as wholly wrong, and their changes between electrodes 0.47 eV (94%), with 71% of signs right. In GaN the Fermi level always came out too near the valence band, by up to 1.2 eV. In our own tests, HSE06 in the whole stack differed from its edges alone by a mean of 0.15 eV, and by up to 0.7 (25%). An electrode twice as thick moved two stacks' barriers by up to 0.07 eV (3%), and Quantum ESPRESSO matched VASP's PBEsol barriers to a mean of 0.01 eV (under 1%). The barriers' changes on switching also miss our mark. Eight are a mean of 0.7 eV (130%) from measured ones, which is worse than guessing no change. SrRuO₃'s screening length on BaTiO₃ is 2.1 and 3.4 times two measured ones. An electrode twice as thick moved two stacks' changes by 0.05 eV (14 and 10%). The four built-in voltages that we checked against measurements were a mean of 1.3 V (about 190%) off, and two had the wrong sign. These energies have no measured values to be checked against. Faces of nearly the same energy can have very different barriers, and the search can miss a lower one. Between HfO₂, Hf₀.₅Zr₀.₅O₂ and ZrO₂ on one electrode, beyond the usual shift between those films, 30% of the barriers differed by over 0.25 eV (14% of their mean), and the worst by 2.5 eV, which can reverse the change on switching. So such a difference may come from the face that was found, and not from the film or electrode.", "numerical_checks": {"polarised_upwards": "The relaxation took 7 DFT points, and left a largest force of 0.032 eV/Å. With the faces' tails fitted, r²SCAN+rVV10's voltage across the film, as the top's barrier less the bottom's, is -0.32 V, where a plain line gives -0.46. A single point with spin, repeated with a tighter tolerance as it hadn't settled, kept some moments, but changed the energy by under 0.005 eV a cell, which is too little to tell whether the stack is magnetic. A finer k-mesh moves PBEsol's barriers by up to 0.028 eV (0.7% of its gap), and the voltage across the film from -0.268 to -0.288 V (by 7%).", "polarised_downwards": "The relaxation took 6 DFT points, and left a largest force of 0.025 eV/Å. With the faces' tails fitted, r²SCAN+rVV10's voltage across the film, as the top's barrier less the bottom's, is -0.51 V, where a plain line gives -0.30. A single point with spin kept some moments, but changed the energy by under 0.005 eV a cell, which is too little to tell whether the stack is magnetic. A finer k-mesh moves PBEsol's barriers by up to 0.022 eV (0.5% of its gap), and the voltage across the film from -0.454 to -0.473 V (by 4%)."}, "the_film's_bulk": {"lattice": "stress-free", "atoms_in_its_cell": 12, "that_cell's_r²SCAN+rVV10_edges_A": [5.245, 5.035, 5.057], "angles_deg": [90.0, 90.0, 90.0], "gaps_eV": {"r²SCAN+rVV10": 4.59, "PBEsol": 4.03, "LDA": 3.97, "RPBE": 4.14, "TASK": 5.33, "HSE06": 5.75}, "the_polar_phase's_r²SCAN+rVV10_polarisation_across_the_film_uC_per_cm2": 54.7, "its_PBEsol_optical_permittivity": 5.22}, "the_electrodes": {"crystal": "bcc W", "face": "W(110)", "r²SCAN+rVV10_bulk_a_b_c_A": [3.153, 3.153, 3.153], "principal_strains_to_fit_the_film_percent": [2.1, 0.3], "atomic_planes": 5, "atoms_in_its_first_plane": {"W": 11}}, "on_switching": {"about": "Each polarity has its own lowest interfaces, so these include any change in their bonding or registry, which a real electrode may not follow. The effective screening length is ε₀ times the barrier's change over the displacement field's, and is negative where that bonding outweighs the imperfect screening.", "the_bottom_electrode": {"electron_barrier_with_the_polarisation_pointing_away_less_towards_it_eV": {"r²SCAN+rVV10": -0.58, "PBEsol": -0.52, "LDA": -0.52, "RPBE": -0.55, "TASK": -0.63, "the_methods_agree_in_sign": "yes", "PBEsol_on_a_finer_k-mesh": -0.52}, "r²SCAN+rVV10_effective_screening_length_A": -0.046}, "the_top_electrode": {"electron_barrier_with_the_polarisation_pointing_away_less_towards_it_eV": {"r²SCAN+rVV10": 0.39, "PBEsol": 0.34, "LDA": 0.34, "RPBE": 0.36, "TASK": 0.46, "the_methods_agree_in_sign": "yes", "PBEsol_on_a_finer_k-mesh": 0.33}, "r²SCAN+rVV10_effective_screening_length_A": 0.032}, "built-in_voltage_as_the_top's_electron_barrier_less_the_bottom's_interpolated_to_no_displacement_field_V": {"r²SCAN+rVV10": -0.41, "PBEsol": -0.35, "LDA": -0.37, "RPBE": -0.38, "TASK": -0.46, "the_methods_agree_in_sign": "yes"}, "mean_of_the_two_electron_barriers_upwards_less_downwards_eV": {"r²SCAN+rVV10": -0.49, "PBEsol": -0.43, "LDA": -0.43, "RPBE": -0.45, "TASK": -0.55, "the_methods_agree_in_sign": "yes"}, "energy_polarised_upwards_less_downwards_J_per_m2": {"r²SCAN+rVV10": 0.22, "PBEsol": 0.19, "LDA": 0.17, "RPBE": 0.26, "the_methods_agree_in_sign": "yes", "PBEsol_on_a_finer_k-mesh": 0.18}, "r²SCAN+rVV10_voltage_on_the_top_electrode_that_would_make_both_equally_stable_to_first_order_V": -0.2}, "what_the_change_does": {"about": "These are against the same capacitor with no change. The changed face was searched afresh, so they include any change in its reconstruction or registry, which can outweigh a small change's own effect. The O goes to O₂ at 0 K, with no zero-point energy or correction of the molecule's binding.", "without_the_change": "It stays polar, with 107% of the bulk's polarisation across its middle.", "polarised_upwards": {"outcome": "It stays polar, with 94% of the bulk's polarisation across its middle.", "shift_of_the_top's_electron_barrier_eV": {"r²SCAN+rVV10": -0.88, "PBEsol": -0.78, "LDA": -0.79, "RPBE": -0.81, "TASK": -0.99, "the_methods_agree_in_sign": "yes"}, "energy_of_the_change_eV_for_each_atom_removed": {"r²SCAN+rVV10": 4.84, "PBEsol": 4.52, "LDA": 4.97, "RPBE": 4.02, "the_methods_agree_in_sign": "yes", "PBEsol_on_a_finer_k-mesh": 4.52}}, "polarised_downwards": {"outcome": "It stays polar, with 107% of the bulk's polarisation across its middle.", "shift_of_the_top's_electron_barrier_eV": {"r²SCAN+rVV10": -0.01, "PBEsol": 0.0, "LDA": -0.01, "RPBE": 0.0, "TASK": -0.02, "the_methods_agree_in_sign": "too close to tell"}, "energy_of_the_change_eV_for_each_atom_removed": {"r²SCAN+rVV10": 4.48, "PBEsol": 4.22, "LDA": 4.69, "RPBE": 3.59, "the_methods_agree_in_sign": "yes", "PBEsol_on_a_finer_k-mesh": 4.22}}}, "polarised_upwards": {"outcome": "It stays polar, with 94% of the bulk's polarisation across its middle.", "between_the_outermost_cation_planes_A": 17.55, "barriers_at_the_bottom_and_top_eV": {"HSE06's edges on r²SCAN+rVV10's line-up": {"for_electrons": [1.9, 1.58], "for_holes": [3.87, 4.2]}, "r²SCAN+rVV10": {"for_electrons": [1.48, 1.15], "for_holes": [3.14, 3.46]}, "PBEsol": {"for_electrons": [1.23, 0.96], "for_holes": [2.82, 3.08]}, "LDA": {"for_electrons": [1.19, 0.9], "for_holes": [2.81, 3.1]}, "RPBE": {"for_electrons": [1.3, 1.01], "for_holes": [2.86, 3.15]}, "TASK": {"for_electrons": [1.79, 1.41], "for_holes": [3.56, 3.94]}, "PBEsol_on_a_finer_k-mesh": {"for_electrons": [1.26, 0.97], "for_holes": [2.79, 3.08]}}, "upward_field_in_the_film_MV_per_cm": {"r²SCAN+rVV10": -1.8, "PBEsol": -1.5, "LDA": -1.7, "RPBE": -1.7, "TASK": -2.2}, "r²SCAN+rVV10_in_the_middle": {"upward_polarisation_of_its_structure_at_no_field_uC_per_cm2": 51.3, "upward_displacement_field_uC_per_cm2": 50.4, "strain_across_the_film_percent": 0.0}, "r²SCAN+rVV10_cation_planes_from_the_bottom": {"height_A": [0.0, 2.5, 5.04, 7.57, 10.1, 12.63, 15.16, 17.55], "cations'_offset_above_their_layer's_anions_A": [null, 0.26, 0.27, 0.27, 0.28, 0.28, 0.28, null], "that_offset_in_the_bulk_A": [0.29, 0.29, 0.29, 0.29, 0.29, 0.29, 0.29, 0.29], "states_at_the_Fermi_level_per_eV_and_cation": [0.11, 0.0066, 0.00037, 4.5e-05, 0.00017, 0.0026, 0.029, 0.29], "cations'_mean_Bader_charge_e": [2.43, 2.67, 2.67, 2.67, 2.67, 2.67, 2.65, 2.09]}, "r²SCAN+rVV10_interfaces": {"bottom": {"outermost_cations_to_the_electrode's_first_plane_A": 2.78, "that_plane's_buckling_A": 0.23, "outermost_non-metals'_heights_beyond_those_cations_A": {"O": [1.11, 1.17, 1.2, 1.35, 1.36, 1.47]}, "contacts_from_the_film_to_the_electrode": [{"pair": "O–W", "per_nm2": 18.9, "shortest_and_mean_A": [2.07, 2.18]}, {"pair": "Zr–W", "per_nm2": 13.9, "shortest_and_mean_A": [2.93, 3.39]}, {"pair": "Hf–W", "per_nm2": 15.1, "shortest_and_mean_A": [2.94, 3.51]}], "Bader_charge_of_the_electrode's_nearer_half_e_per_nm2": 3.09, "outermost_non-metals'_mean_Bader_charges_e": {"O": -1.26}, "search": "PET-MAD relaxed 192 structures, and DFT tried 4. In J/m² over the chosen one they had 0.00, 0.04, 0.20, 0.16 in r²SCAN+rVV10, roughly, and 0.00, 0.04, 0.13, 0.14 on PET-MAD."}, "top": {"outermost_cations_to_the_electrode's_first_plane_A": 2.47, "that_plane's_buckling_A": 0.28, "outermost_non-metals'_heights_beyond_those_cations_A": {"O": [0.21, 0.27, 0.77]}, "contacts_from_the_film_to_the_electrode": [{"pair": "O–W", "per_nm2": 5.0, "shortest_and_mean_A": [2.12, 2.17]}, {"pair": "Zr–W", "per_nm2": 15.1, "shortest_and_mean_A": [2.69, 3.18]}, {"pair": "Hf–W", "per_nm2": 15.1, "shortest_and_mean_A": [2.8, 3.26]}], "the_film_is_reconstructed_here": "Its atoms under the outermost cations lie up to 0.7 Å from the bulk's sites.", "Bader_charge_of_the_electrode's_nearer_half_e_per_nm2": -2.57, "outermost_non-metals'_mean_Bader_charges_e": {"O": -1.28}, "search": "PET-MAD relaxed 192 structures, and DFT tried 4. In J/m² over the chosen one they had 0.00, 0.08, 0.00, 0.20 in r²SCAN+rVV10, roughly, and -0.04, -0.01, 0.00, 0.01 on PET-MAD."}}, "r²SCAN+rVV10_structure": {"formula": "O93Hf24Zr24W55", "cell_A": [[5.245, 0.0, 0.0], [0.005, 15.105, 0.0], [1.276, -7.268, 31.588]], "only_these_atoms_are_printed": "those from 0.7 Å inside the outermost cations' planes to 3.7 Å outside", "atoms_x_y_z_A": "W 3.43 3.06 -2.90; W 0.67 4.57 -2.89; W 2.13 11.35 -2.89; W 3.90 0.49 -2.83; W 4.97 10.05 -2.83; W 2.47 8.51 -2.73; W 0.99 1.78 -2.72; W 1.54 14.24 -2.72; W 3.01 5.82 -2.70; W 0.04 7.14 -2.69; W 4.43 12.67 -2.67; O 1.38 9.99 -1.47; O 4.21 8.72 -1.36; O 3.37 14.21 -1.35; O 0.69 3.35 -1.20; O 3.30 4.24 -1.17; O 0.58 13.38 -1.11; Zr 2.44 12.66 -0.05; Zr 2.42 2.60 -0.04; Hf 5.05 4.91 -0.04; Hf 5.08 15.05 0.00; Zr 2.56 7.53 0.03; Hf 5.12 10.02 0.10; O 0.79 6.60 0.66; O 3.41 11.00 0.69; Hf 5.02 2.37 17.44; Hf 5.19 7.42 17.45; Zr 2.46 5.08 17.54; Hf 0.09 12.78 17.56; Zr 2.68 10.19 17.59; Zr 2.76 14.86 17.70; O 2.05 12.15 17.76; O 4.62 10.92 17.82; O 1.38 1.34 18.32; W 0.50 5.50 19.90; W 1.94 12.39 19.91; W 2.82 6.90 19.93; W 4.71 10.95 19.94; W 1.05 2.76 19.99; W 3.43 4.11 20.03; W 4.25 13.80 20.04; W 1.33 0.02 20.06; W 3.83 1.43 20.09; W 5.18 8.23 20.14; W 2.34 9.58 20.18"}}, "polarised_downwards": {"outcome": "It stays polar, with 107% of the bulk's polarisation across its middle.", "between_the_outermost_cation_planes_A": 17.58, "barriers_at_the_bottom_and_top_eV": {"HSE06's edges on r²SCAN+rVV10's line-up": {"for_electrons": [2.48, 1.97], "for_holes": [3.3, 3.81]}, "r²SCAN+rVV10": {"for_electrons": [2.06, 1.55], "for_holes": [2.56, 3.07]}, "PBEsol": {"for_electrons": [1.75, 1.3], "for_holes": [2.3, 2.75]}, "LDA": {"for_electrons": [1.71, 1.24], "for_holes": [2.29, 2.76]}, "RPBE": {"for_electrons": [1.85, 1.37], "for_holes": [2.32, 2.8]}, "TASK": {"for_electrons": [2.42, 1.86], "for_holes": [2.93, 3.49]}, "PBEsol_on_a_finer_k-mesh": {"for_electrons": [1.77, 1.3], "for_holes": [2.28, 2.75]}}, "upward_field_in_the_film_MV_per_cm": {"r²SCAN+rVV10": -2.9, "PBEsol": -2.6, "LDA": -2.7, "RPBE": -2.7, "TASK": -3.2}, "r²SCAN+rVV10_in_the_middle": {"upward_polarisation_of_its_structure_at_no_field_uC_per_cm2": -58.8, "upward_displacement_field_uC_per_cm2": -60.2, "strain_across_the_film_percent": -0.2}, "r²SCAN+rVV10_cation_planes_from_the_bottom": {"height_A": [0.0, 2.49, 5.0, 7.52, 10.05, 12.57, 15.1, 17.58], "cations'_offset_above_their_layer's_anions_A": [null, -0.32, -0.32, -0.31, -0.31, -0.31, -0.29, null], "that_offset_in_the_bulk_A": [-0.29, -0.29, -0.29, -0.29, -0.29, -0.29, -0.29, -0.29], "states_at_the_Fermi_level_per_eV_and_cation": [0.21, 0.0081, 0.00056, 5e-05, 5.4e-05, 0.00054, 0.0089, 0.22], "cations'_mean_Bader_charge_e": [2.28, 2.66, 2.67, 2.67, 2.67, 2.67, 2.67, 2.32]}, "r²SCAN+rVV10_interfaces": {"bottom": {"outermost_cations_to_the_electrode's_first_plane_A": 2.55, "that_plane's_buckling_A": 0.34, "outermost_non-metals'_heights_beyond_those_cations_A": {"O": [0.3, 0.35, 0.43, 0.46, 0.5, 0.89]}, "contacts_from_the_film_to_the_electrode": [{"pair": "O–W", "per_nm2": 8.8, "shortest_and_mean_A": [2.02, 2.09]}, {"pair": "Zr–W", "per_nm2": 15.1, "shortest_and_mean_A": [2.82, 3.26]}, {"pair": "Hf–W", "per_nm2": 15.1, "shortest_and_mean_A": [2.84, 3.3]}], "Bader_charge_of_the_electrode's_nearer_half_e_per_nm2": -0.1, "outermost_non-metals'_mean_Bader_charges_e": {"O": -1.26}, "search": "PET-MAD relaxed 192 structures, and DFT tried 4. In J/m² over the chosen one they had 0.00, 0.08, 0.11, 0.12 in r²SCAN+rVV10, roughly, and 0.00, 0.07, 0.09, 0.11 on PET-MAD."}, "top": {"outermost_cations_to_the_electrode's_first_plane_A": 2.73, "that_plane's_buckling_A": 0.26, "outermost_non-metals'_heights_beyond_those_cations_A": {"O": [1.19, 1.21, 1.33]}, "contacts_from_the_film_to_the_electrode": [{"pair": "O–W", "per_nm2": 8.8, "shortest_and_mean_A": [2.05, 2.16]}, {"pair": "Hf–W", "per_nm2": 16.4, "shortest_and_mean_A": [2.78, 3.49]}, {"pair": "Zr–W", "per_nm2": 12.6, "shortest_and_mean_A": [2.89, 3.31]}], "Bader_charge_of_the_electrode's_nearer_half_e_per_nm2": -0.32, "outermost_non-metals'_mean_Bader_charges_e": {"O": -1.27}, "search": "PET-MAD relaxed 192 structures, and DFT tried 4. In J/m² over the chosen one they had 0.00, 0.05, 0.15, 0.01 in r²SCAN+rVV10, roughly, and 0.00, 0.05, 0.11, 0.12 on PET-MAD."}}, "r²SCAN+rVV10_structure": {"formula": "O93Hf24Zr24W55", "cell_A": [[5.245, 0.0, 0.0], [0.005, 15.105, 0.0], [0.931, 0.504, 31.656]], "only_these_atoms_are_printed": "those from 0.7 Å inside the outermost cations' planes to 3.7 Å outside", "atoms_x_y_z_A": "W 5.01 6.90 -2.75; W 2.69 5.56 -2.73; W 1.63 11.04 -2.61; W 3.74 0.06 -2.58; W 0.82 1.42 -2.58; W 3.96 12.39 -2.56; W 1.21 13.76 -2.55; W 2.08 8.25 -2.48; W 4.55 9.69 -2.43; W 0.37 4.26 -2.41; W 3.14 2.76 -2.40; O 3.80 13.79 -0.89; O 1.17 13.87 -0.50; O 1.93 8.24 -0.46; O 4.52 9.38 -0.43; O 0.53 4.25 -0.35; O 3.15 2.99 -0.30; Zr 2.44 0.22 -0.08; Zr 2.58 10.12 0.00; Hf 5.10 2.37 0.00; Hf 5.15 12.42 0.02; Zr 2.52 4.92 0.02; Hf 0.01 7.55 0.04; O 1.88 9.09 16.89; O 1.86 4.06 16.91; O 4.56 13.48 16.97; Hf 0.20 10.02 17.55; Zr 2.81 12.55 17.56; Hf 0.17 5.04 17.59; Zr 2.84 2.39 17.59; Zr 2.80 7.43 17.60; Hf 0.23 0.10 17.61; O 1.93 0.79 18.77; O 4.55 1.69 18.80; O 1.78 5.98 18.92; W 0.76 7.45 20.20; W 3.63 6.04 20.23; W 5.02 12.97 20.25; W 2.13 14.31 20.28; W 4.15 3.28 20.28; W 2.64 11.62 20.29; W 3.14 8.88 20.30; W 0.28 10.17 20.32; W 1.23 4.60 20.38; W 1.73 2.00 20.45; W 4.48 0.48 20.46"}}, "run_times": ["r²SCAN+rVV10 relaxation of the film's bulk crystal in VASP (12 atoms): 974 s on 32 vCPUs (AMD EPYC).", "r²SCAN+rVV10, PBEsol, LDA, RPBE, TASK band edges of the film's bulk crystal in VASP (12 atoms): 110 s on 32 vCPUs (AMD EPYC).", "HSE06 band edges of the film's bulk crystal in VASP (12 atoms): 2,856 s on 32 vCPUs (AMD EPYC).", "r²SCAN+rVV10 Berry phases and PBEsol optical permittivity of the film's bulk crystal in VASP (12 atoms): 1,084 s on 32 vCPUs (AMD EPYC).", "r²SCAN+rVV10 relaxation of an electrode's bulk crystal in VASP (2 atoms): 181 s on 16 vCPUs (AMD EPYC).", "r²SCAN+rVV10 relaxation and single points of a molecule in VASP (2 atoms): 313 s on 16 vCPUs (AMD EPYC).", "search for an interface's structure with the learned potential PET-MAD, 4 runs (124 to 127 atoms): 517 to 730 s each on 32 vCPUs (AMD EPYC, Intel Xeon).", "first relaxation of a capacitor with the learned potential PET-MAD, 18 runs (160 to 199 atoms): 14 to 67 s each on 8 vCPUs (AMD EPYC, Intel Xeon).", "r²SCAN+rVV10 relaxation of a capacitor in VASP, with steps from PET-MAD, 18 runs (160 to 199 atoms): 1,349 to 3,857 s each on 32 vCPUs (AMD EPYC, Intel Xeon).", "r²SCAN+rVV10 single point of a capacitor in VASP, with Bader charges by critic2, 3 runs (196 to 199 atoms): 1,589 to 2,313 s each on 32 vCPUs (AMD EPYC).", "PBEsol, LDA, RPBE single points of a capacitor in VASP, 3 runs (196 to 199 atoms): 1,365 to 2,288 s each on 32 vCPUs (AMD EPYC).", "PBEsol single point of a capacitor in VASP, 3 runs (196 to 199 atoms): 1,827 to 2,415 s each on 32 vCPUs (AMD EPYC).", "r²SCAN+rVV10 single point of a capacitor with spin in VASP, 3 runs (196 to 199 atoms): 2,469 to 4,442 s each on 32 vCPUs (AMD EPYC).", "tighter r²SCAN+rVV10 single point of a capacitor with spin in VASP, 2 runs (196 to 199 atoms): 4,264 to 5,104 s each on 32 vCPUs (AMD EPYC).", "TASK single point of a capacitor in VASP, 3 runs (196 to 199 atoms): 1,767 to 2,195 s each on 32 vCPUs (AMD EPYC, Intel Xeon).", "r²SCAN+rVV10 band edges and Berry phase of a crystal that repeats the film's middle in VASP, 3 runs (12 atoms): 68 to 81 s each on 32 vCPUs (AMD EPYC, Intel Xeon)."]}